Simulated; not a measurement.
{"formula": "GaPSe2S2", "space_group": "C2", "property": "spin–orbit splittings at the band edges", "method": {"name": "r²SCAN with spin–orbit coupling", "program": "dft", "known_error": "In our tests on 11 semiconductors with no atom heavier than tellurium, r²SCAN's split-off energies were typically 5% under the measured ones (in Carrier and Wei, arXiv:cond-mat/0403409), while its gaps are usually too narrow, and its spin splittings have had only one test against measurement (Sakano et al., arXiv:1205.3005)."}, "notes": ["The bands, and so the gap, were made self-consistent with spin–orbit coupling, with no atom moved.", "Coordinates of k are in the reciprocal axes of the conventional cell.", "The remaining notes are on the crystal's structure and ground state.", "The gap in r²SCAN+rVV10 is typically 20 to 30% too narrow, by our tests."], "values": {"r²SCAN_gap_without_the_coupling_eV": 2.02, "r²SCAN_gap_with_the_coupling_eV": 2.01, "valence_top_at": "near k = (0.01, 0.01, −0.5)", "conduction_bottom_at": "zone-boundary point k = (0, 1, 0)", "valence_spin_splitting_meV": 3, "valence_spin_splitting_coefficient_α_eV_Å": 0.12, "conduction_spin_splitting_meV": 0, "conduction_spin_splitting_coefficient_α_eV_Å": 0.07}, "structure": {"cell": {"a": 7.932, "b": 9.078, "c": 5.547, "beta": 133.96}, "sites": [["Ga", "2a", 0, 0, 0], ["P", "2b", 0, 0.2433, 0.5], ["Se", "4c", 0.2234, 0.3724, 0.474], ["S", "4c", 0.2223, 0.1263, 0.9402]], "relaxed_in": "r²SCAN+rVV10", "starting_structure": "a calculated one from the Open Quantum Materials Database"}, "ground_state": {"method": "r²SCAN+rVV10", "program": "dft", "energy_above_hull_meV_per_atom": 2, "magnetic_order": "none"}, "notes_on_the_results": {"notes": ["Without the coupling, neither edge is a threefold level that lies clear of the other bands, so no split-off energy is given.", "Spins at the valence edge: the band's two branches lie 2.7 meV apart. The edge lies 0.014 Å⁻¹ from the zone-boundary point k = (0, 0, 0.5), where time reversal makes them meet, and under 1 meV higher than the band there. Near that point they part by 2αk, with a linear coefficient α of 0.12 eV Å roughly along [2 0 3], 0.08 along [0 1 0], and next to nothing at right angles to both. The spins mix Rashba's pattern with a radial one. Their component along any one axis makes up at most 69% of their squared length, with each direction of k weighted by its splitting squared. Rashba's pattern makes up 36% of the spins' squared length, with the same weights.", "Spins at the conduction edge: the band's two branches lie within 1 meV of each other. Near the zone-boundary point k = (0, 1, 0) they part by 2αk, with a linear coefficient α of 0.07 eV Å across [1 0 0] and next to nothing along it. The spins turn the opposite way to k as k goes round the point, in Dresselhaus's pattern. Their component along any one axis makes up at most 53% of their squared length, with each direction of k weighted by its splitting squared. Rashba's pattern makes up 13% of the spins' squared length, with the same weights."]}, "run_times": {"this_property": ["r²SCAN single point, 2 runs (6 atoms): 9 s (4×4×4 k-mesh) and 15 s (256 k-points) on 4 vCPUs (AMD EPYC).", "r²SCAN single point with band energies, 3 runs (6 atoms, 4×4×4 k-mesh): from 8 s (bands at 29 k-points) to 21 s (bands at 144 k-points) on 4 vCPUs, summing to 38 s.", "r²SCAN+SOC single point with band energies (6 atoms, 4×4×4 k-mesh, with a search for the band edges over many further k-points): 15 s on 16 vCPUs (AMD EPYC).", "Together these used 8.1 vCPU-minutes."]}}